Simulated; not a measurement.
{"formula": "Na3SrEu2BiSb2", "space_group": "Amm2", "property": "electric field gradients and quadrupole couplings", "method": {"name": "r²SCAN+rVV10", "program": "dft", "known_error": "In our tests on 74 crystals, none a known magnet or with a U, 83 quadrupole couplings lay typically 10% from the measured ones, but small ones can be far off, and in four salts with nearly degenerate d orbitals Fe's Mössbauer splittings were mostly 1.6 to 3 times too large."}, "notes": ["The gradients are for atoms at rest. Vzz is the tensor's principal value of largest size. A coupling is the size of eQVzz/h, for the isotope's tabulated quadrupole moment Q (Stone, IAEA, INDC(NDS)-0833, 2021, and for Bi arXiv:2503.19488). A site's number counts its element's sites in the structure's order. The gradients are calculated with harder PAW data than usual, which can change the gradients at elements other than Bi by about a tenth.", "Spin–orbit coupling is left out, which can move the gradients at and beside Eu, Bi and Sb. In our tests it moved some heavy elements' by next to nothing, and Bi's in Bi₂Se₃ by over half.", "We haven't compared a gradient at Eu with measurement, so the known error doesn't cover it.", "The gradients are those of the magnetic state, whose order, uneven filling of the orbitals or slight distortion can give a site a gradient or an asymmetry that the structure's symmetry forbids. Where it makes a site's atoms differ, the largest is given. An NQR line leaves out the hyperfine field of that order, which would split it.", "The remaining notes are on the crystal's structure and ground state.", "r²SCAN can make the volume of a compound of divalent Eu 5% too small.", "r²SCAN puts europium's filled 4f states too high, so the real gap may be much wider than r²SCAN's.", "The ground state's two gaps alone don't show whether spin–orbit coupling has inverted the bands.", "With spin–orbit coupling a gap in r²SCAN+rVV10 is usually too narrow, unless the bands are inverted, so it needn't be nearer the real one than the gap without.", "r²SCAN+rVV10 can choose the wrong magnetic order, or give one to a crystal that really has none."], "caution": "The crystal's structure or ground state is in some doubt; see the notes after the results.", "values": {"sites": {"Na1": {"Vzz_1e21_V_per_m2": -0.25, "asymmetry": 0.23, "isotope": "23Na", "quadrupole_coupling_size_MHz": 0.64, "highest_NQR_line_MHz": 0.323}, "Na2": {"Vzz_1e21_V_per_m2": -0.39, "asymmetry": 0.12, "isotope": "23Na", "quadrupole_coupling_size_MHz": 0.988, "highest_NQR_line_MHz": 0.495}, "Sr": {"Vzz_1e21_V_per_m2": 5.07, "asymmetry": 0.21, "isotope": "87Sr", "quadrupole_coupling_size_MHz": 37.4, "highest_NQR_line_MHz": 6.2}, "Eu": {"Vzz_1e21_V_per_m2": 10.7, "asymmetry": 0.05, "isotope": "151Eu", "quadrupole_coupling_size_MHz": 234, "highest_NQR_line_MHz": 70.2}, "Bi": {"Vzz_1e21_V_per_m2": -22.0, "asymmetry": 0.14, "Vzz_axis": "along a", "isotope": "209Bi", "quadrupole_coupling_size_MHz": 225, "highest_NQR_line_MHz": 37.4}, "Sb": {"Vzz_1e21_V_per_m2": 0.89, "asymmetry": 0.14, "isotope": "121Sb", "quadrupole_coupling_size_MHz": 11.6, "highest_NQR_line_MHz": 3.48}}}, "structure": {"cell": {"a": 4.834, "b": 14.19, "c": 8.126}, "sites": [["Na", "2a", 0, 0, 0], ["Na", "4d", 0, 0.122, 0.3667], ["Sr", "2b", 0.5, 0, 0.6695], ["Eu", "4e", 0.5, 0.2109, 0.0356], ["Bi", "2b", 0.5, 0, 0.2408], ["Sb", "4d", 0, 0.1686, 0.7465]], "relaxed_in": "r²SCAN+rVV10", "starting_structure": "a calculated one from the Open Quantum Materials Database"}, "ground_state": {"method": "r²SCAN+rVV10", "program": "dft", "energy_above_hull_meV_per_atom": 3, "magnetic_order": "antiferromagnetic", "kind_of_order_is_decided_in_this_method": false}, "notes_on_the_results": {"notes": ["By Löwdin's projections, Bi's p orbital along the axis of Vzz holds 1.54 electrons, and the two across it 1.41 each on average. These counts move charge from anions to cations, so they compare only between sites with like neighbours, and to about 0.03 electron. In our tests an imbalance of under 0.2 electron followed the gradient poorly.", "The remaining notes are on the crystal's structure and ground state.", "The magnetic order is undecided, since the lowest states are too close to rank with confidence."]}, "run_times": {"this_property": ["r²SCAN+rVV10 single point with electric field gradients (18 atoms, 162 k-points, spin-polarised, 800 eV cutoff): 8.7 min on 16 vCPUs (Intel Xeon).", "r²SCAN+rVV10 single point (18 atoms, 162 k-points, spin-polarised): 1.7 min on 16 vCPUs (Intel Xeon).", "Together these used 2.8 vCPU-hours."]}}